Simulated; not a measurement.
{"formula": "La3PtAg", "space_group": "P-1", "property": "Bader charges", "method": {"name": "r²SCAN, with Bader's analysis of the density", "program": "our DFT code", "known_error": "In our tests on over 100 crystals, our DFT code's and VASP's mean charges of an element differed by 0.01 e in the median, and by about 0.3 e at most, in perchlorates, where our DFT code's match a calculation with all the electrons."}, "notes": ["Sites are numbered by element in the order of the structure's list, and are given only where an element's atoms differ by 0.05 e or more.", "A Bader charge is not an oxidation state: in a salt it's usually smaller, and in an alloy it also counts how the atoms share the space.", "Our own script averages the atoms' charges, and gives any maximum of the density on a bond between two like atoms of a non-metal or metalloid to those atoms.", "Electrons between the atoms, as in an electride, count as an atom's unless the density has a maximum there.", "The values leave out spin–orbit coupling."], "values": {"mean_charges_e": {"La": 1.11, "Pt": -1.95, "Ag": -1.38}, "charges_of_unlike_sites_e": {"La1": 1.12, "La2": 1.22, "La3": 1.0}, "mean_basin_volumes_Å3": {"La": 27.1, "Pt": 31.6, "Ag": 33.6}}, "structure": {"cell": {"a": 5.892, "b": 6.832, "c": 8.385, "alpha": 99.37, "beta": 102.25, "gamma": 112.6}, "sites": [["La", "2i", 0.0648, 0.2, 0.3226], ["La", "2i", 0.2951, 0.8182, 0.1209], ["La", "2i", 0.3215, 0.4509, 0.7457], ["Pt", "2i", 0.2365, 0.1868, 0.9883], ["Ag", "2i", 0.3565, 0.7697, 0.4902]], "relaxed_in": "r²SCAN", "starting_structure": "a calculated one from the Alexandria database"}, "ground_state": {"method": "r²SCAN", "program": "our DFT code", "energy_above_hull_meV_per_atom": 65, "magnetic_order": "none", "kind_of_order_is_decided_in_this_method": false}, "run_times": {"this_property": ["Our DFT code, r²SCAN single point with Bader charges (10 atoms, 336 k-points): 35 s on 16 vCPUs (Intel Xeon)."]}}